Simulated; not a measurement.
{"formula": "BiSc4N2S", "space_group": "P-6m2", "property": "relaxed structure and formation energy", "method": {"name": "r²SCAN", "program": "dft", "known_error": "On compounds other than oxides and halides in our tests, it missed measured formation enthalpies by 0.06 eV per atom and volumes by 1.6% on average. Its competing phases and elements may have used any of our builds. Put on one zero, their energies agreed within 0.13 meV per atom in nine of ten, but about one magnetic run in fifty ended in another state."}, "notes": ["A learned potential took the relaxation's first steps, and DFT finished it. No distortion of lower symmetry was looked for, except any that an order of spins or orbitals brings, so the crystal may be unstable against one.", "The values with spin–orbit coupling rest on a further run, with no atom moved. All the others leave it out.", "The hull is built from a list of measured and predicted phases of these elements, in the same method. Most of those were relaxed by a learned potential and then loosely by DFT, which in a few left the potential's cell as it was.", "In our tests the cohesive energies of 22 transition metals missed by 0.4 eV per atom on average, and a compound carries its elements' errors in proportion.", "Without spin–orbit coupling, which lowers free atoms of Tl, Pb, Bi and Po, the cohesive energy is too high.", "The states at the Fermi level are averaged over about 0.1 eV.", "A label such as Sc1 counts that element's sites, in the structure's order.", "Our list of phases has no other structure of this formula, so none was compared."], "structure": {"cell": {"a": 3.375, "c": 12.992}, "sites": [["Bi", "1a", 0, 0, 0], ["Sc", "2g", 0, 0, 0.3661], ["Sc", "2h", "1/3", "2/3", 0.1875], ["N", "2i", "2/3", "1/3", 0.2739], ["S", "1d", "1/3", "2/3", 0.5]], "relaxed_in": "r²SCAN", "before_relaxation": {"source": "a calculated one from the Open Quantum Materials Database", "space_group": "P-6m2", "cell": {"a": 3.368, "c": 13.052}, "sites": [["Bi", "1a", 0, 0, 0], ["Sc", "2g", 0, 0, 0.3659], ["Sc", "2h", "1/3", "2/3", 0.1869], ["N", "2i", "2/3", "1/3", 0.2738], ["S", "1d", "1/3", "2/3", 0.5]]}}, "values": {"formation_energy_eV_per_atom": -1.7, "energy_above_hull_meV_per_atom": 134, "cohesive_energy_eV_per_atom": 5.57, "band_gap_eV": 0.0, "states_at_fermi_level_per_eV_per_atom": 0.53, "unenhanced_sommerfeld_coefficient_mJ_per_K2_per_mol_of_atoms": 1.25, "density_g_per_cm3": 5.82, "volume_Å3_per_atom": 16.02, "magnetic_order": "none", "formation_energy_with_spin_orbit_eV_per_atom": -1.691, "band_gap_with_spin_orbit_eV": 0.0, "states_at_fermi_level_with_spin_orbit_per_eV_per_atom": 0.53, "dimensions_of_bonding": 3, "is_polar": false, "nearest_neighbours_Å": {"Sc–N": 2.25, "Sc–S": 2.61, "Bi–Sc": 3.12}, "neighbours": {"Bi": "6 Sc at 3.12 Å and 6 Bi at 3.38 Å [anticuboctahedron]", "Sc1": "3 N at 2.29 Å, 3 S at 2.61 Å and 10 Sc (3 at 3.03, 6 at 3.38 and 1 at 3.48 Å) [ScN₃S₃ octahedron, angles 80 to 95°]", "Sc2": "3 N at 2.25 Å, 9 Sc (3 at 3.03 and 6 at 3.38 Å) and 3 Bi at 3.12 Å", "N": "6 Sc (3 at 2.25 and 3 at 2.29 Å)", "S": "6 Sc at 2.61 Å"}, "lowest_mixture_of_other_formulas": [{"formula": "ScN", "space_group": "Fm-3m", "share_of_atoms": 0.5, "formation_energy_eV_per_atom": -2.18, "structure_is_from": "the Materials Project"}, {"formula": "ScBi", "space_group": "P6_3/mmc", "share_of_atoms": 0.25, "formation_energy_eV_per_atom": -0.85, "structure_is_from": "our own calculations"}, {"formula": "ScS", "space_group": "P6_3/mmc", "share_of_atoms": 0.25, "formation_energy_eV_per_atom": -2.123, "structure_is_by_analogy": true}], "energy_above_that_mixture_meV_per_atom": 134}, "notes_on_the_results": {"notes": ["Through its 3 N and 3 S, Sc1 shares a face with 1 Sc, edges with 9 Sc, and corners with 9 Sc (Sc–N/S–Sc 136 to 178°). Through its 3 N, Sc2 shares edges with 3 Sc, and corners with 9 Sc (Sc–N–Sc 97 to 178°). That count leaves out Bi.", "The formation energy is relative to rhombohedral Bi, hcp Sc (ferromagnetic in r²SCAN, unlike the real metal; the moments lower that metal by about 40 meV per Sc atom), N₂ molecules and orthorhombic S₈.", "No lower state came from starting with parallel or opposed spins."]}, "run_times": {"relaxation_and_ground_state": ["The learned potential PET-MAD, first guess at the structure, which DFT may not use (8 atoms): 15 s on 4 vCPUs (AMD EPYC).", "r²SCAN single point, 11 runs (8 atoms): from 6 s (324 k-points, light settings) to 19 s (900 k-points) on 4 vCPUs (AMD EPYC), summing to 2.1 min.", "r²SCAN single point, 2 runs (16 atoms, spin-polarised, light settings): 11 s (162 k-points) and 17 s (288 k-points) on 16 vCPUs (AMD EPYC).", "r²SCAN relaxation (8 atoms, 363 k-points, 5 steps): 12 s on 4 vCPUs (AMD EPYC).", "r²SCAN single point with band energies (8 atoms, 432 k-points, bands at 144 k-points): 15 s on 4 vCPUs (AMD EPYC).", "r²SCAN single point with density of states (8 atoms, 243 k-points, 1,944-point k-mesh for the density of states): 14 s on 4 vCPUs (AMD EPYC).", "r²SCAN+SOC single point with density of states (8 atoms, 243 k-points, 1,944-point k-mesh for the density of states): 19 s on 16 vCPUs (AMD EPYC).", "Together these used 25 vCPU-minutes."]}}